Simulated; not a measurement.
{"formula": "Mg5Ag6", "space_group": "Immm", "property": "relaxed structure and formation energy", "method": {"name": "r²SCAN", "program": "dft", "known_error": "On alloys and other crystals with few anions or none in our tests, it missed measured formation enthalpies by 0.05 eV per atom and volumes by 1.5% on average. Its competing phases and elements may have used any of our builds. Put on one zero, their energies agreed within 0.13 meV per atom in nine of ten, but about one magnetic run in fifty ended in another state."}, "notes": ["A learned potential took the relaxation's first steps, and DFT finished it. No distortion of lower symmetry was looked for, except any that an order of spins or orbitals brings, so the crystal may be unstable against one.", "The hull is built from a list of measured and predicted phases of these elements, in the same method. Most of those were relaxed by a learned potential and then loosely by DFT, which in a few left the potential's cell as it was.", "In our tests the cohesive energies of 22 transition metals missed by 0.4 eV per atom on average, and a compound carries its elements' errors in proportion.", "The states at the Fermi level are averaged over about 0.1 eV.", "A label such as Mg1 counts that element's sites, in the structure's order.", "The formation energy is relative to hcp Mg and fcc Ag.", "Our list of phases has no other structure of this formula, so none was compared."], "structure": {"cell": {"a": 4.624, "b": 6.501, "c": 13.693}, "sites": [["Mg", "2a", 0, 0, 0], ["Mg", "4i", 0, 0, 0.3131], ["Mg", "4j", 0.5, 0, 0.1628], ["Ag", "4h", 0, 0.2204, 0.5], ["Ag", "8l", 0, 0.2799, 0.1462]], "relaxed_in": "r²SCAN", "before_relaxation": {"source": "a calculated one from the Alexandria database", "space_group": "Immm", "cell": {"a": 4.634, "b": 6.657, "c": 13.731}, "sites": [["Mg", "2a", 0, 0, 0], ["Mg", "4i", 0, 0, 0.3166], ["Mg", "4j", 0.5, 0, 0.1633], ["Ag", "4h", 0, 0.223, 0.5], ["Ag", "8l", 0, 0.2761, 0.1498]]}}, "values": {"formation_energy_eV_per_atom": -0.107, "energy_above_hull_meV_per_atom": 89, "cohesive_energy_eV_per_atom": 2.45, "band_gap_eV": 0.0, "states_at_fermi_level_per_eV_per_atom": 0.33, "unenhanced_sommerfeld_coefficient_mJ_per_K2_per_mol_of_atoms": 0.78, "density_g_per_cm3": 6.2, "volume_Å3_per_atom": 18.71, "magnetic_order": "none", "dimensions_of_bonding": 3, "is_polar": false, "nearest_neighbours_Å": {"Mg–Ag": 2.71, "Ag–Ag": 2.86}, "neighbours": {"Mg1": "8 Ag (4 at 2.71 and 4 at 2.94 Å) and 4 Mg at 3.21 Å [distorted cuboctahedron]", "Mg2": "8 Ag (4 at 2.78, 2 at 2.92 and 2 at 2.93 Å) and 4 Mg (2 at 3.10 and 2 at 3.27 Å) [distorted anticuboctahedron]", "Mg3": "8 Ag (2 at 2.88, 4 at 2.95 and 2 at 2.98 Å) and 6 Mg (2 at 3.10, 2 at 3.21 and 2 at 3.27 Å)", "Ag1": "5 Ag (1 at 2.87 and 4 at 3.06 Å) and 6 Mg (2 at 2.88, 2 at 2.93 and 2 at 2.94 Å)", "Ag2": "7 Mg at 2.71 to 2.98 Å and 3 Ag (1 at 2.86 and 2 at 3.06 Å)"}, "lowest_mixture_of_other_formulas": [{"formula": "MgAg", "space_group": "Pm-3m", "share_of_atoms": 0.818, "formation_energy_eV_per_atom": -0.211, "structure_is_from": "the Materials Project"}, {"formula": "MgAg3", "space_group": "Cmcm", "share_of_atoms": 0.182, "formation_energy_eV_per_atom": -0.13, "structure_is_by_analogy": true}], "energy_above_that_mixture_meV_per_atom": 89}, "notes_on_the_results": {"notes": ["No lower state came from starting with parallel spins."]}, "run_times": {"relaxation_and_ground_state": ["The learned potential PET-MAD, first guess at the structure, which DFT may not use (11 atoms): 10 s on 4 vCPUs (AMD EPYC).", "r²SCAN single point, 5 runs (11 atoms): from 12 s (48 k-points, spin-polarised) to 29 s (432 k-points) on 4 vCPUs (Intel Xeon), summing to 1.8 min.", "r²SCAN relaxation, 2 runs (11 atoms): 11 s (192 k-points, 5 steps) and 11 s (432 k-points, 6 steps) on 16 vCPUs.", "r²SCAN single point with band energies (11 atoms, 240 k-points, bands at 193 k-points): 26 s on 16 vCPUs (Intel Xeon).", "Together these used 21 vCPU-minutes."]}}